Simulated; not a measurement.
{"formula": "Cs2H2Te", "space_group": "C2/c", "property": "spin–orbit splittings at the band edges", "method": {"name": "r²SCAN with spin–orbit coupling", "program": "dft", "known_error": "In our tests on 11 semiconductors with no atom heavier than tellurium, r²SCAN's split-off energies were typically 5% under the measured ones (in Carrier and Wei, arXiv:cond-mat/0403409), while its gaps are usually too narrow, and its spin splittings have had only one test against measurement (Sakano et al., arXiv:1205.3005)."}, "notes": ["The bands, and so the gap, were made self-consistent with spin–orbit coupling, with no atom moved.", "The crystal has an inversion, which with time reversal keeps every level twofold, so no band's spins are split.", "Coordinates of k are in the reciprocal axes of the conventional cell.", "The remaining notes are on the crystal's structure and ground state.", "The gap in r²SCAN+rVV10 is typically 20 to 30% too narrow, by our tests.", "With spin–orbit coupling a gap in r²SCAN+rVV10 is usually too narrow, so it needn't be nearer the real one than the gap without."], "values": {"r²SCAN_gap_without_the_coupling_eV": 3.11, "r²SCAN_gap_with_the_coupling_eV": 2.97, "valence_top_at": "zone-boundary point k = (0.5, 0.5, −0.5)", "conduction_bottom_at": "near k = (0.21, 0.22, 0.23)", "valence_spin_splitting_meV": 0, "valence_spin_splitting_coefficient_α_eV_Å": 0, "conduction_spin_splitting_meV": 0, "conduction_spin_splitting_coefficient_α_eV_Å": 0}, "structure": {"cell": {"a": 10.992, "b": 6.208, "c": 10.745, "beta": 110.89}, "sites": [["Cs", "8f", 0.1278, 0.2291, 0.1287], ["H", "8f", 0.2245, 0.2923, 0.4851], ["Te", "4e", 0, 0.7247, 0.25]], "relaxed_in": "r²SCAN+rVV10", "starting_structure": "a calculated one from the Alexandria database"}, "ground_state": {"method": "r²SCAN+rVV10", "program": "dft", "energy_above_hull_meV_per_atom": 0, "magnetic_order": "none"}, "notes_on_the_results": {"notes": ["Without the coupling, neither edge is a threefold level that lies clear of the other bands, so no split-off energy is given."]}, "run_times": {"this_property": ["r²SCAN single point, 2 runs (10 atoms): 10 s (30 k-points) and 17 s (108 k-points) on 4 vCPUs (Intel Xeon).", "r²SCAN single point with band energies (10 atoms, 30 k-points, bands at 78 k-points): 5 s on 16 vCPUs (AMD EPYC).", "r²SCAN single point with band energies (10 atoms, 30 k-points, bands at 44 k-points): 20 s on 4 vCPUs (Intel Xeon).", "r²SCAN+SOC single point with band energies (10 atoms, 30 k-points, with a search for the band edges over many further k-points): 9 s on 16 vCPUs (AMD EPYC).", "Together these used 6.9 vCPU-minutes."]}}